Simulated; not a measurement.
{"formula": "K2CaCu2Cl6", "space_group": "C2/m", "property": "effective masses", "method": {"name": "r²SCAN+rVV10 without spin–orbit coupling or phonons, as the bare bands' conductivity masses, averaged over each edge's carriers at 300 K", "program": "The DFT code and BoltzTraP2 26.3.1", "known_error": "We have no test on bands as narrow as its holes', whose masses depend strongly on the functional, and whose real carriers often hop as small polarons, while in our tests the electrons' masses of 12 semiconductors were 8% off HSE06's."}, "notes": ["A carrier's mass is the harmonic mean over directions.", "The distance to the next band is the least at one k-point, among the states within 0.1 eV of the edge.", "Coordinates of k are in the reciprocal axes of the conventional cell.", "The remaining notes are on the crystal's structure and ground state.", "r²SCAN binds monovalent Cu in halides too weakly against divalent Cu and the metal, by 0.3 to 0.5 eV for each Cu atom in our tests against measurement. So it makes the real CuCl, CuBr and CuI unstable, and halides with less Cu too stable.", "r²SCAN+rVV10 puts Cu's and Ag's filled d levels too high, so such a compound's gap is typically 1 to 2 eV too narrow, and can close."], "values": {"electron_mass_mₑ": 0.53, "electron_masses_by_direction_mₑ": {"along b": 0.46, "at 8° from a": 0.54, "at 8° from the normal to the ab plane": 0.64}, "electron_density_of_states_mass_mₑ": 0.52, "effective_density_of_conduction_states_at_300_K_per_cm3": 9.4e+18, "conduction_bottom_at": "Γ", "distance_to_the_next_conduction_band_eV": 0.91, "hole_mass_mₑ": 4.2, "hole_masses_by_direction_mₑ": {"along b": 1.8, "at 11° from a": 8.1, "at 11° from the normal to the ab plane": 44}, "hole_density_of_states_mass_mₑ": 5.4, "effective_density_of_valence_states_at_300_K_per_cm3": 3.2e+20, "valence_top_at": "zone-boundary point k = (0, 0, 0.5)", "distance_to_the_next_valence_band_eV": 0.02}, "structure": {"cell": {"a": 12.514, "b": 7.249, "c": 7.339, "beta": 120.87}, "sites": [["K", "4i", 0.2332, 0, 0.7009], ["Ca", "2a", 0, 0, 0], ["Cu", "4i", 0.4505, 0, 0.294], ["Cl", "4i", 0.2451, 0, 0.1323], ["Cl", "8j", 0.0599, 0.2491, 0.313]], "relaxed_in": "r²SCAN+rVV10", "starting_structure": "a calculated one from the Alexandria database"}, "ground_state": {"method": "r²SCAN+rVV10", "program": "dft", "energy_above_hull_meV_per_atom": 54, "magnetic_order": "none"}, "run_times": {"this_property": ["r²SCAN+rVV10 single point with band energies, 5 runs (11 atoms, 36 k-points): from 6 s (bands at 56 k-points) to 31 s (bands at 320 k-points) on 16 vCPUs, summing to 62 s.", "r²SCAN+rVV10 single point with band energies (11 atoms, 36 k-points, bands at 5 k-points): 11 s on 4 vCPUs (Intel Xeon).", "BoltzTraP2, band interpolation and Boltzmann transport (11 atoms, 6 bands, 509 irreducible k-points): 30 s on 4 vCPUs (AMD EPYC).", "Together these used 19 vCPU-minutes."]}}